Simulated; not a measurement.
{"formula": "Na3PaGe2Se6", "space_group": "C2/m", "property": "effective masses", "method": {"name": "r²SCAN+rVV10 without spin–orbit coupling or phonons, as the bare bands' conductivity masses, averaged over each edge's carriers at 300 K", "program": "The DFT code and BoltzTraP2 26.3.1"}, "notes": ["A carrier's mass is the harmonic mean over directions.", "The distance to the next band is the least at one k-point, among the states within 0.1 eV of the edge.", "A density-of-states mass gives the effective density of states at 300 K, and can lie under the conductivity mass where a band isn't parabolic.", "Values are capped at 50 mₑ. A heavier mass is only rough, and the interpolation's noise can make it far too light.", "In reality an actinide's 5f bands are much changed by spin–orbit coupling and by correlation, which are left out, so the figures for any edge that is made of them are only a rough guide.", "Coordinates of k are in the reciprocal axes of the conventional cell.", "The remaining notes are on the crystal's structure and ground state.", "Few compounds of Pa have been made, so a missing competing phase is likelier than usual.", "The gap in r²SCAN+rVV10 is typically 20 to 30% too narrow, by our tests.", "With spin–orbit coupling a gap in r²SCAN+rVV10 is usually too narrow, so it needn't be nearer the real one than the gap without."], "caution": "Some of these results are doubtful; see the notes after them.", "values": {"electron_mass_mₑ": "over 50", "electron_masses_by_direction_mₑ": {"at 9° from a": 45, "along b": "over 50", "at 9° from the normal to the ab plane": "over 50"}, "electron_density_of_states_mass_mₑ": 20, "effective_density_of_conduction_states_at_300_K_per_cm3": 2.2e+21, "conduction_bottom_at": "zone-boundary point k = (0, 1, 0.5)", "distance_to_the_next_conduction_band_eV": 0.06, "hole_mass_mₑ": 0.8, "hole_masses_by_direction_mₑ": {"along a": 0.52, "along b": 0.62, "normal to the ab plane": 4.7}, "hole_density_of_states_mass_mₑ": 2.8, "effective_density_of_valence_states_at_300_K_per_cm3": 1.2e+20, "valence_top_at": "zone-boundary point k = (0, 1, 0)", "distance_to_the_next_valence_band_eV": 0.38}, "structure": {"cell": {"a": 7.096, "b": 12.29, "c": 7.128, "beta": 109.34}, "sites": [["Na", "2a", 0, 0, 0], ["Na", "4g", 0, 0.3286, 0], ["Pa", "2d", 0, 0.5, 0.5], ["Ge", "4h", 0, 0.1653, 0.5], ["Se", "4i", 0.2472, 0, 0.7259], ["Se", "8j", 0.2392, 0.3362, 0.7259]], "relaxed_in": "r²SCAN+rVV10", "starting_structure": "a calculated one from the Alexandria database"}, "ground_state": {"method": "r²SCAN+rVV10", "program": "dft", "energy_above_hull_meV_per_atom": 19, "magnetic_order": "none"}, "notes_on_the_results": {"notes": ["Electrons, whose edge lies at the zone-boundary point k = (0, 1, 0.5): 45.3 mₑ at 9° from a, 52 along b and 150 at 9° from the normal to the ab plane, with a harmonic mean of 63. Their density-of-states mass, with all bands and valleys, is 19.9 mₑ. At the edge's own wavevector, the next band lies 0.10 eV higher. Among the states within 0.1 eV of the edge, that vertical distance falls to about 0.06 eV."], "on_the_method": {"known_error": "We have no test on bands as narrow as its electrons', whose masses depend strongly on the functional, and whose real carriers often hop as small polarons."}}, "run_times": {"this_property": ["r²SCAN+rVV10 single point with band energies, 6 runs (12 atoms, 32 k-points): from 11 s (bands at 88 k-points) to 45 s (bands at 320 k-points) on 16 vCPUs, summing to 2.5 min.", "BoltzTraP2, band interpolation and Boltzmann transport (12 atoms, 7 bands, 672 irreducible k-points): 31 s on 4 vCPUs (Intel Xeon).", "Together these used 42 vCPU-minutes."]}}